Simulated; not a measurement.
{"formula": "CuInGeSe4", "space_group": "I-4", "property": "point defect", "of": {"defect": "interstitial H"}, "method": {"name": "HSE06 supercell at one k-point, with the atoms held where r²SCAN+rVV10 left them after a search in PBEsol, and corrected for its size", "program": "VASP 6.6.1, with our DFT code for the band gap and the permittivities, and pydefect 0.10.1 for the correction", "known_error": "Hydrogen's levels were 0.09 eV from measured ones on average in eight semiconductors."}, "notes": ["Charges from +1 to −1 were calculated, in a supercell of 56 atoms whose images lie 11.5 Å apart. There, at one mean-value k-point, away from Γ, VASP relaxed eleven defect structures with PBEsol, and then, with r²SCAN+rVV10, the best at each charge that the defect held. A relaxation stops, often at its first step in the second functional, once it is predicted to gain under 4 meV more in the first or 8 meV in the second, and that gain is counted. One that runs out of steps may have up to 50 meV left. The size correction (after Kumagai and Oba) uses a static permittivity of 10.7 to 11.8 by axis.", "Only its likeliest places were calculated, so a lower one may have been missed. Only the nearest neighbours are listed, so longer bonds may be left out.", "The remaining notes are on the crystal's structure and ground state.", "r²SCAN+rVV10 puts Cu's and Ag's filled d levels too high, so such a compound's gap is typically 0.6 to 1.1 eV too narrow, and can close."], "caution": "Some of these results are doubtful; see the notes after them.", "structure": {"cell": {"a": 5.744, "c": 10.655}, "sites": [["Cu", "2a", 0, 0, 0], ["In", "2b", 0, 0, 0.5], ["Ge", "2c", 0, 0.5, 0.25], ["Se", "8g", 0.2372, 0.232, 0.137]], "relaxed_in": "r²SCAN+rVV10", "starting_structure": "a calculated one from the Materials Project"}, "values": {"host_band_gap_eV": 1.74, "stable_charges": [1, -1], "transition_levels": [{"charges": "+1/-1", "above_valence_band_eV": 1.35, "below_conduction_band_eV": 0.39}]}, "ground_state": {"method": "r²SCAN+rVV10", "program": "our DFT code", "energy_above_hull_meV_per_atom": 0, "magnetic_order": "none"}, "notes_on_the_results": {"notes": ["VASP then ran HSE06 on three of the defect's structures and on the perfect cell, with the atoms held. Those are the states that were stable in r²SCAN or might become so, and the hybrid hasn't tested any other charge. The valence-band top is the perfect cell's highest level, moved by r²SCAN's step from its k-point to the true top, and the gap of 1.7 eV is HSE06's by our DFT code.", "As the Fermi level rises through the gap, the defect's charge goes from +1 to −1. (+1/−1) lies 1.35 eV above the valence-band top and 0.39 eV below the conduction-band bottom. It takes more than one electron at once (negative U), and there the charge 0 lies 0.23 eV higher.", "Counting from the valence-band top, the study from r²SCAN+rVV10's energies, in the same gap, has (+1/−1) at 1.17 eV.", "At a charge of +1, it has 1 Se at 1.50 Å. At a charge of −1, it has 2 Se at 1.70 to 1.80 Å.", "Another form of this crystal is 2 meV per atom lower, so this one may be unstable to a distortion that this supercell can't hold."]}, "run_times": {"this_property": ["Our DFT code, r²SCAN single point, 2 runs (7 atoms): 8 s (4×4×4 k-mesh) and 12 s (245 k-points) on 4 vCPUs (AMD EPYC).", "Our DFT code, r²SCAN single point with band energies, 3 runs (7 atoms): from 7 s (4×4×4 k-mesh, bands at 3 k-points) to 14 s (4×4×4 k-mesh, bands at 62 k-points) on 4 vCPUs (AMD EPYC), summing to 28 s.", "Our DFT code, HSE06 single point with band energies (7 atoms, 5×5×5 k-mesh, bands at 2 k-points): 84 s on 16 vCPUs (AMD EPYC).", "Our DFT code, r²SCAN DFPT Γ-point phonons, permittivity and Born charges with their ground state (7 atoms, 128 k-points, 9×9×9 k-mesh for the density and further k-points of its own for the field's response): 6.8 min on 4 vCPUs (Intel Xeon 6975P-C).", "pydefect, finite-size charge corrections, 16 runs: 2 to 3 s each on 4 vCPUs (AMD EPYC), summing to 36 s.", "Its runs, timed or not, include those on the perfect crystal, and the semilocal search for the defect's structures."]}}